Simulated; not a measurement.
{"formula": "YIr6Si4", "space_group": "P-6m2", "property": "electric field gradients and quadrupole couplings", "method": {"name": "r²SCAN", "program": "dft", "known_error": "These runs use's own PAW data, which differ from the ground state's."}, "notes": ["The gradients are for atoms at rest. Vzz is the tensor's principal value of largest size. A coupling is the size of eQVzz/h, for the isotope's tabulated quadrupole moment Q (Stone, IAEA, INDC(NDS)-0833, 2021). A site's number counts its element's sites in the structure's order.", "Spin–orbit coupling is left out, which can move the gradients at and beside Ir. In our tests it moved some heavy elements' by next to nothing, and Bi's in Bi₂Se₃ by over half."], "caution": "Some of these results are doubtful; see the notes after them.", "structure": {"cell": {"a": 6.986, "c": 3.816}, "sites": [["Y", "1a", 0, 0, 0], ["Ir", "3j", 0.5329, 0.4671, 0], ["Ir", "3k", 0.1978, 0.8022, 0.5], ["Si", "1c", "1/3", "2/3", 0], ["Si", "3k", 0.8033, 0.1967, 0.5]], "relaxed_in": "r²SCAN", "starting_structure": "a calculated one from the Alexandria database"}, "values": {"sites": {"Y": {"Vzz_1e21_V_per_m2": -5.58, "asymmetry": 0.0}, "Ir1": {"Vzz_1e21_V_per_m2": 15.3, "asymmetry": 0.09, "Vzz_axis": "at right angles to c", "isotope": "191Ir", "quadrupole_coupling_size_MHz": 302, "highest_NQR_line_MHz": 151}, "Ir2": {"Vzz_1e21_V_per_m2": 9.15, "asymmetry": 0.58, "Vzz_axis": "along c", "isotope": "191Ir", "quadrupole_coupling_size_MHz": 181, "highest_NQR_line_MHz": 95.2}, "Si1": {"Vzz_1e21_V_per_m2": 0.93, "asymmetry": 0.0}, "Si2": {"Vzz_1e21_V_per_m2": 2.89, "asymmetry": 0.84}}}, "ground_state": {"method": "r²SCAN", "program": "dft", "energy_above_hull_meV_per_atom": 2, "magnetic_order": "none"}, "notes_on_the_results": {"notes": ["By Löwdin's projections in the DFT code, Ir1's d orbitals hold 8.06 electrons, and dxy + dx²−y² − (dxz + dyz)/2 − dz² is +0.06, with z along the axis of Vzz; Ir2's d orbitals hold 8.12 electrons, and dxy + dx²−y² − (dxz + dyz)/2 − dz² is −0.06, with z along the axis of Vzz. These counts move charge from anions to cations, so they compare only between sites with like neighbours, and to about 0.03 electron. A positive imbalance makes Vzz more positive, but uneven p orbitals, which aren't counted, often outweigh it.", "The gradient at Ir1 and Ir2 is less sure than the known error says.", "At Y, Si1 and Si2, a coarser mesh of k-points may change the gradient by up to a quarter, or by 0.04 × 10²¹ V/m² where it is small.", "Where the asymmetry is near 1, Vzz's sign and axis say little."]}, "run_times": {"this_property": ["r²SCAN single point with electric field gradients (11 atoms, 1,377 k-points): 28 s on 4 vCPUs (Intel Xeon).", "r²SCAN single point with electric field gradients on a coarser k-mesh as a check (11 atoms, 637 k-points): 49 s on 4 vCPUs (Intel Xeon).", "r²SCAN single point (11 atoms, 637 k-points): 28 s on 4 vCPUs (AMD EPYC).", "Together these used 7.0 vCPU-minutes."]}}